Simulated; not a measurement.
{"formula": "CdSnAsP", "space_group": "I2_12_12_1", "property": "point defect", "of": {"defect": "Ni on Sn's site"}, "method": {"name": "HSE06 supercell at one k-point, with the atoms held where r²SCAN+rVV10 left them after a search in PBEsol, and corrected for its size", "program": "VASP 6.6.1, with our DFT code for the band gap and the permittivities, and pydefect 0.10.1 for the correction", "known_error": "Twelve levels of V to Ni in five semiconductors, none an oxide or halide, lay 0.2 eV too near the valence band on average and up to 0.75."}, "notes": ["Only the nearest neighbours are listed, so longer bonds may be left out."], "caution": "Some of these results are doubtful; see the notes after them.", "values": {"host_band_gap_eV": 0.75, "stable_charges": [0, -1, -2], "transition_levels": [{"charges": "0/-1", "above_valence_band_eV": null, "below_conduction_band_eV": null}, {"charges": "-1/-2", "above_valence_band_eV": 0.65, "below_conduction_band_eV": 0.1}]}, "structure": {"cell": {"a": 5.967, "b": 6.04, "c": 11.78}, "sites": [["Cd", "4c", 0, 0.25, 0.1157], ["Sn", "4c", 0, 0.25, 0.6237], ["As", "4a", 0.2479, 0, 0.25], ["P", "4b", 0.25, 0.5122, 0]], "relaxed_in": "r²SCAN+rVV10", "starting_structure": "a calculated one, made by putting other elements into a structure from the Materials Project or the Crystallography Open Database and relaxing it with the learned potential PET-OMat"}, "ground_state": {"method": "r²SCAN+rVV10", "program": "our DFT code", "energy_above_hull_meV_per_atom": 4, "magnetic_order": "none"}, "notes_on_the_results": {"notes": ["Charges from +2 to −4 were calculated, in a supercell of 48 atoms whose images lie 11.2 Å apart. There, at one mean-value k-point, away from Γ, VASP relaxed 33 defect structures with PBEsol, and then, with r²SCAN+rVV10, the best at each charge that the defect held. A relaxation stops, often at its first step in the second functional, once it is predicted to gain under 4 meV more in the first or 8 meV in the second, and that gain is counted. One that runs out of steps may have up to 50 meV left. The size correction (after Kumagai and Oba) uses a static permittivity of 13.5 to 14.3 by axis, from our DFT code's perturbation theory with r²SCAN. That functional gives this crystal a direct gap of only 0.42 eV, so the permittivity is a rough one, from a coarse k-mesh that avoids the points of high symmetry.", "VASP then ran HSE06 on five of the defect's structures and on the perfect cell, with the atoms held. Those are the states that were stable in r²SCAN or might become so, and the hybrid hasn't tested any other charge. The valence-band top is the perfect cell's highest level, moved by r²SCAN's step from its k-point to the true top, and the gap of 0.7 eV is HSE06's by our DFT code. These values leave out spin–orbit coupling, which narrows the ground state's gap by 0.04 eV.", "A carrier is widely spread in the hybrid. In so small a cell its exchange with itself and the size correction then make its level too deep, so that isn't settled. In our tests such acceptors came out 0.15 to 0.35 eV deeper than measured.", "As the Fermi level rises through the gap, the defect's charge goes from 0 to −1, then −2. (0/−1) isn't settled, and came out 0.33 eV above the valence-band top and 0.42 eV below the conduction-band bottom. (−1/−2) lies 0.65 eV above the valence-band top and 0.10 eV below the conduction-band bottom. No positive state was found to be stable in the gap (though the crossing (+2/0) lies only 0.12 eV inside the valence band).", "Counting from the valence-band top, the study from r²SCAN+rVV10's energies, in the same gap, has (0/−1) at 0.32 eV.", "At a charge of −2, with two unpaired electrons and 78% of the atoms' spin on one Ni, it has 2 P at 2.23 to 2.26 Å and 2 As at 2.35 Å, where Sn had 2 P at 2.53 Å and 2 As at 2.60 Å. At a charge of −1, with three unpaired electrons and 59% of the atoms' spin on one Ni, it has 2 P at 2.22 Å and 2 As at 2.34 Å, where Sn had 2 P at 2.53 Å and 2 As at 2.60 Å. At a charge of 0, with two unpaired electrons and 69% of the atoms' spin on one Ni, it has 2 P at 2.20 Å and 2 As at 2.32 Å, where Sn had 2 P at 2.53 Å and 2 As at 2.60 Å.", "At a charge of −2, HSE06 leaves a force of 0.7 eV/Å, net of any in the perfect cell, on an atom, so that state might gain up to some tenths of an eV by relaxing. At a charge of 0 a carrier has a wide orbital, which in so small a cell gains up to 0.10 eV too much by exchange with itself, so it may be bound that much less.", "Where Ni has a partly filled d or f shell, its levels are less sure, since its structures and spins are r²SCAN's, and a hybrid too can misplace such a shell. That near the conduction-band bottom, and at so high a charge, (−1/−2) may not lie in the gap at all, given the error of the correction for the cell's size.", "Another form of this crystal is 2 meV per atom lower, so this one may be unstable to a distortion that this supercell can't hold.", "The remaining notes are on the crystal's structure and ground state.", "In r²SCAN+rVV10, a gap as narrow as this crystal's is often half the real one, or less."]}, "run_times": {"this_property": ["Our DFT code, r²SCAN single point, 2 runs (8 atoms): 11 s (48 k-points) and 15 s (200 k-points) on 4 vCPUs (AMD EPYC).", "Our DFT code, r²SCAN single point with band energies (8 atoms, 135 k-points, bands at 115 k-points): 12 s on 16 vCPUs (AMD EPYC).", "Our DFT code, r²SCAN single point with band energies, 2 runs (8 atoms, bands at 4 k-points): 9 s (5×5×5 k-mesh) and 16 s (135 k-points) on 4 vCPUs (AMD EPYC).", "Our DFT code, HSE06 single point (8 atoms, 75 k-points): 52 s on 16 vCPUs (AMD EPYC).", "Our DFT code, r²SCAN DFPT permittivity and Born charges with their ground state (8 atoms, 48 k-points): 4.8 min on 4 vCPUs (AMD EPYC).", "Our DFT code, r²SCAN DFPT Γ-point phonons with their ground state (8 atoms, 48 k-points): 12 min on 16 vCPUs (AMD EPYC).", "pydefect, finite-size charge corrections, 39 runs: 2 to 3 s each on 4 vCPUs, summing to 85 s.", "Its runs, timed or not, include those on the perfect crystal, and the semilocal search for the defect's structures."]}}